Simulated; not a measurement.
{"formula": "Cd2SnO4", "space_group": "Pbam", "property": "an insulator's quasiparticle gap, as photoemission measures it", "method": {"name": "G₀W₀, starting from the crystal as relaxed in r²SCAN", "program": "dft", "settings": {"start": "r²SCAN"}, "as_run": ["G₀W₀ from r²SCAN, by the DFT code, on the structure that r²SCAN relaxed in the DFT code, with the screening's full dependence on frequency and without spin–orbit coupling or phonons."], "by_quantity": ["band gap, least direct gap: G₀W₀ from r²SCAN"], "in_general": "One step of many-body perturbation theory corrects a starting functional's band edges for screened exchange and correlation. Excitons, phonons and spin–orbit coupling, which usually lower absorption edges, are left out. Started from r²SCAN it averaged 0.1 eV above 24 simple solids' measured gaps, and started from HSE06 0.3, scattering by 0.2. From r²SCAN, shallow filled d levels left gaps too narrow, by 1.4 eV in CuCl and 0.5 in ZnO, probably partly because our basis is incomplete. The DFT code calculates the quasiparticle levels. Our own scripts extrapolate them in plane waves and k-points, interpolate the corrections onto the crystal's denser bands, and for heavy atoms may estimate spin–orbit coupling from its effect in r²SCAN."}, "notes": ["G₀W₀ from r²SCAN, by the DFT code, on the structure that r²SCAN relaxed in the DFT code, with the screening's full dependence on frequency and without spin–orbit coupling or phonons."], "structure": {"cell": {"a": 5.586, "b": 9.935, "c": 3.2}, "sites": [["Cd", "4g", 0.06, 0.3233, 0], ["Sn", "2b", 0, 0, 0.5], ["O", "4g", 0.2343, 0.0408, 0], ["O", "4h", 0.1361, 0.8082, 0.5]], "relaxed_in": "r²SCAN", "starting_structure": "a measured one from the Crystallography Open Database"}, "values": {"band_gap_by_G₀W₀_from_r²SCAN_in_eV": 2.15, "least_direct_gap_by_G₀W₀_from_r²SCAN_in_eV": 2.2, "excess_of_the_least_direct_gap_over_the_band_gap_by_G₀W₀_from_r²SCAN_in_eV": 0.05}, "notes_on_the_results": {"notes": ["Band gap by G₀W₀: 2.15 eV, indirect, from the zone-boundary point k = (0, 0, 0.5) to Γ. The least direct gap is 2.20 eV, at Γ. Other k-points, in another valley or along a flat band, lie so near an edge in energy that whether the gap is direct is too close to tell. Taken at face value, the valence band is 0.03 eV lower at the zone-boundary point k = (0, 0.5, 0) than at the zone-boundary point k = (0, 0, 0.5). Here k is in the reciprocal axes of the conventional cell.", "In r²SCAN, G₀W₀'s two edge states lie 1.13 eV apart. With bare exact exchange in place of r²SCAN's exchange and correlation they would lie 9.5 eV apart, so screening takes back 7.4 eV. The quasiparticles' weights Z are 0.76 at the top and 0.83 at the bottom.", "Convergence: 64 k-points, with the screening and the empty bands cut off at 100 eV, give an unconverged 1.71 eV. Extrapolating the mesh, from 30 and 64 points, changes that by −0.01 eV. Extrapolating the basis, by runs with harder PAW files and cutoffs of up to 260 eV on a coarser mesh, and by a remainder that is fitted to higher cutoffs in small cells, changes it by +0.45 eV. The numerical error is about ±0.08 eV, mostly from the basis."], "on_the_method": {"caveats": ["The numerical error is about ±0.08 eV, mostly from the basis."], "uncertainty_of_the_calculation": {"band gap": "0.08 eV"}}}, "run_times": {"this_calculation": ["G₀W₀@r²SCAN quasiparticle energies with their ground state, 4 runs (14 atoms): from 14 s (4 k-points, 481 bands, 100 eV screening cutoff) to 65 s (30 k-points, 481 bands, 100 eV screening cutoff) on 4 vCPUs (AMD EPYC), summing to 2.6 min.", "G₀W₀@r²SCAN quasiparticle energies with their ground state, 2 runs (14 atoms): 21 s (64 k-points, 481 bands, 100 eV screening cutoff) and 35 s (4 k-points, 1,777 bands, 260 eV screening cutoff) on 16 vCPUs (AMD EPYC).", "r²SCAN single point with band energies, 2 runs (14 atoms, 60 k-points): 6 s (bands at 24 k-points) and 7 s (bands at 1 k-point) on 4 vCPUs.", "r²SCAN+SOC single point with band energies (14 atoms, 60 k-points, with a search for the band edges over many further k-points): 24 s on 16 vCPUs (Intel Xeon).", "Together these used 33 vCPU-minutes."]}}